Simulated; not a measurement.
{"formula": "Sm2Mo2C3", "space_group": "C2/m", "property": "optical response and colour of a metal", "method": {"name": "r²SCAN", "program": "our DFT code", "known_error": "In our tests on 21 metals, its reflectance near 633 nm missed the measured one by 4 percentage points in the median, but by 19 to 28 in copper, TiN and AuAl₂, and in an earlier test by 38 in VN."}, "notes": ["The spectrum is that of independent particles, without local fields or spin–orbit coupling. The free electrons' damping isn't calculated, but taken as 0.1 eV. The transitions between bands are smeared by 0.1 eV, and their lifetimes, which would smooth peaks and dips, are left out.", "A reflectance is a flat surface's at normal incidence, and the colour is that of its mirror reflection in daylight. They and ε are means over polarisations. The film is free-standing and has that mean ε, and the sunlight is AM1.5G. The sphere is far smaller than the wavelength, and a value for a range is a mean over photon energy.", "The 4f electrons of Sm are held in the core, so every transition from or to them is missing.", "The lowest plasmon is taken as the first energy at which ε₁ rises through zero with an ε₂ under 2, or under 5 if that zero is sharp. The strongest peak of energy loss can lie far higher. Over 8 eV ε₁ often grazes zero, so the plasmon can be many eV wide, and another zero could have counted. Its energy hasn't been tested against measurement.", "The remaining notes are on the crystal's structure and ground state.", "Sm is calculated as trivalent, with its 4f electrons held in the core, so their moment and levels are left out. Its PAW file is pslibrary's, regenerated with an added f projector that was set by agreement with VASP."], "caution": "The crystal's structure or ground state is in some doubt; see the notes after the results.", "values": {"unscreened_plasma_energy_of_free_electrons_eV": 2.56, "least_unscreened_plasma_energy_over_polarisations_eV": 2.26, "polarisation_of_plasmon_and_onset": "in the direction in which the crystal conducts best", "lowest_plasmon_eV": 13.38, "interband_onset_eV": null, "reflectance_percent": {"450 nm": 40, "550 nm": 42, "633 nm": 41, "650 nm": 42}, "permittivity_at_633_nm": {"ε1": 6.1, "ε2": 13}, "interband_ε2": {"0.5 eV": 38, "0.75 eV": 36, "1 eV": 24, "1.25 eV": 17, "1.5 eV": 16, "2 eV": 13, "3 eV": 13, "5 eV": 9.8}, "colour_CIELAB": {"L*": 71, "a*": -1, "b*": 1, "C*": 2}, "sunlight_absorbed_by_an_opaque_piece_percent": 53, "daylight_through_a_10_nm_film_percent": 32, "width_of_hyperbolic_range_eV": 0.0, "absorption_of_a_small_sphere_in_water_um2_per_um3": {"400 to 700 nm": 14, "700 to 1350 nm": 6.8}, "mean_interband_ε2_from_800_to_2500_nm": 26}, "structure": {"cell": {"a": 11.33, "b": 3.457, "c": 5.809, "beta": 106.23}, "sites": [["Sm", "4i", 0.3895, 0, 0.6761], ["Mo", "4i", 0.1528, 0, 0.8837], ["C", "2a", 0, 0, 0], ["C", "4i", 0.2764, 0, 0.233]], "relaxed_in": "r²SCAN", "starting_structure": "a calculated one from the Materials Project"}, "ground_state": {"method": "r²SCAN", "program": "our DFT code", "energy_above_hull_meV_per_atom": 12, "magnetic_order_without_4f_moments": "none"}, "notes_on_the_results": {"notes": ["The free electrons' plasma energy is 2.56 eV (2.7 along b, 2.7 at 24° from c and 2.3 at 40° from a). The plasmon is given for light polarised in the direction in which the crystal conducts best. That polarisation's ε₁ first rises through zero at 0.91 eV, but with an ε₂ of 19 that is too damped to count as a plasmon. The lowest zero that is sharp, or has little loss, is the plasmon at 13.38 eV.", "For light polarised in the direction in which the crystal conducts best, the ε₂ of the transitions between bands is already over 1 at 0.3 eV, the lowest energy that is looked at, so no onset is given. A clear window, in which it stays under 1 just above the plasmon, is looked for only where the plasmon lies under 5 eV.", "At 633 nm, depending on the polarisation, the reflectance runs from 38 to 45%, a contrast of 7 points.", "The absorption of a small sphere of it in water has no strong, clear peak between 0.5 and 5 eV, but rises to 40 μm² per μm³ by 5 eV. The sphere's plasmon needs ε₁ near −3.5 and a small ε₂.", "From 4.90 eV to 6.76 eV, ε₁ is negative for one polarisation and positive for another, and that is the widest of several such stretches. But to count as hyperbolic it has to be larger in size than ε₂ in both, and no such range is 0.05 eV wide. Within that stretch it comes nearest at 5.72 eV, where ε is −1.9 + 7.7i along b and 3.1 + 11i nearly perpendicular to the ab plane.", "The remaining notes are on the crystal's structure and ground state.", "The crystal lies 12 meV per atom above another structure of this formula, one from OQMD in space group C2/m too but with its atoms arranged differently."]}, "run_times": {"this_property": ["Our DFT code, r²SCAN single point with independent-particle optics (7 atoms, 600 k-points, 54 empty bands): 83 min on 4 vCPUs (AMD EPYC 7R43)."]}}